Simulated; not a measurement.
{"material": "amorphous Ge₅₀Se₅₀", "family": "selector and phase-change alloys", "design": {"base": "Ge", "second": "Se", "second_percent": 50, "third": null, "third_percent": 0, "fourth": null, "fourth_percent": 0}, "nominal_atomic_percent": {"Ge": 50.0, "Se": 50.0}, "method": "A learned potential (a NEP) cooled 6 melts of about 100 atoms (starting temperature 1200 K) at 0.7 K/ps, under 0.3 GPa, and another, PET-MAD, annealed them. r²SCAN+rVV10 then relaxed each glass's atoms and volume at 0 K. The melts were cooled under a load, which was chosen to bring six trial glasses near their measured densities. So fast a quench leaves more disorder than a real glass has, and the composition may really crystallise or unmix. VASP then calculated the cells in r²SCAN+rVV10 at one k-point, without spin. A cell counts as relaxed if no force is over 0.15 eV/Å. A learned potential proposes how the ions follow a strain or a field, and directions in which it slides are pinned. That can leave one cell's modulus a fifth too high. The moduli are Voigt's averages, an upper bound. Neighbours are counted within 0.4 Å of the sum of their covalent radii but not across four-membered rings, and their means are over the atoms. The mean bond length averages each kind of bond's median. The formation energy is from the elements' crystals and molecules, whose runs had their own cutoff and k-meshes, with no correction. The electrons' responses are plain r²SCAN's. The spectrum is of independent electrons on a finer mesh, with the empty bands raised by HSE06's shift. Tauc's line is fitted where α is 100,000 to 400,000 per cm. The index is at 1550 nm, from that spectrum alone. The index leaves out the defects' absorption, below the Tauc gap or under 0.25 eV in r²SCAN. A nearly gapless cell's index can be a fifth from the others'.", "check_against_measurements": {"summary": "Against measurements on chalcogenide films and glasses, this method's mean error, and its root-mean-square error in a change, were: density 3% low and 4% (32 cases, and 1 with no value); Young's modulus 14% low and 20% (32 cases); index 7% high and 11% (18 cases); dielectric constant κ 4% high and 24% (8 cases, and 2 with no value); Tauc gap 22% low and 29% (27 cases). Over amorphous materials of all sorts, they were 1% high and 2% for 50 bond lengths, and 1% high and 13% for 53 coordination numbers. Between like materials the Tauc gap did no better than predicting no change. There were too few cases to judge dielectric constant κ. No formation energy or thermal conductivity was compared.", "properties": {"density": {"bar": "met", "least_change_taken_as_resolved": "10%"}, "Young's modulus": {"bar": "missed, with an error in a change of 20%, against a bar of 13% and 44% for predicting no change", "least_change_taken_as_resolved": "22%"}, "refractive index": {"bar": "missed, with an error in a change of 11%, against a bar of 3.5% and 22% for predicting no change", "least_change_taken_as_resolved": "13%"}, "mean bond length": {"bar": "missed, with an error in a change of 2.7% among films, against a bar of 2% and 22% for predicting no change", "least_change_taken_as_resolved": "4%"}, "mean coordination number": {"bar": "missed, with an error in a change of 13% (15% among films), against a bar of 10% and 69% for predicting no change", "least_change_taken_as_resolved": "17%"}}, "failed": {"Tauc gap, between like materials": "an error in a change of 29%, against a bar of 9% and 24% for predicting no change"}}, "remarks": ["Tauc's line is fitted to the cells' mean r²SCAN spectrum of independent electrons, raised by that much, where α is 100,000 to 400,000 cm⁻¹."], "density_g_per_cm3": {"mean": 4.778, "standard_error": 0.019, "cells": 6}, "youngs_modulus_gpa": {"mean": 30.364, "standard_error": 1.211, "cells": 6}, "refractive_index": {"mean": 3.553, "standard_error": 0.031, "cells": 4}, "static_dielectric_constant": {"mean": 19.982, "standard_error": 1.073, "cells": 4}, "tauc_gap_ev": {"mean": 0.841, "standard_error": 0.041, "cells": 4}, "mean_coordination": {"mean": 3.01, "standard_error": 0.016, "cells": 6}, "mean_bond_length_angstrom": {"mean": 2.483, "standard_error": 0.006, "cells": 6}, "formation_energy_ev_per_atom": {"mean": -0.117, "standard_error": 0.001, "cells": 6}, "reuss_lower_bound_on_youngs_modulus_gpa": 28.896, "neighbours": {"Ge": {"Ge": {"number": 1.18, "median_distance_angstrom": 2.526}, "Se": {"number": 2.42, "median_distance_angstrom": 2.473}}, "Se": {"Ge": {"number": 2.42, "median_distance_angstrom": 2.473}}}, "spectrum": {"note": "Near and below the gap it includes the defect states that so fast a quench leaves.", "photon_energy_ev": [0.3, 0.8, 1.3, 1.8, 2.3, 2.8, 3.3, 3.8], "epsilon_2": [0.0, 0.589, 2.673, 5.332, 7.252, 8.962, 10.57, 11.641]}, "notes_on_the_results": {"remarks": ["HSE06's highest filled and lowest empty levels at Γ, which may be a defect's, lie 1.05, 0.77, 0.81, 1.02 eV apart in the cells. It puts the six levels on each side of the gap 0.37 eV further apart, on average, than r²SCAN does.", "The cells' own indices are 3.467, 3.618, 3.566, 3.560, and those cells' mean density is 4.784 g/cm³."]}, "run_times": ["melt and quench on a learned NEP in LAMMPS, and an anneal on PET-MAD-S 1.6, 6 runs (100 atoms): 1,397 to 1,467 s each on 4 vCPUs (AMD EPYC).", "r²SCAN+rVV10 relaxation in VASP, 6 runs (100 atoms): 383 to 1,181 s each on 16 vCPUs (AMD EPYC, Intel Xeon).", "r²SCAN response to a field in VASP, 4 runs (100 atoms): 1,326 to 2,323 s each on 16 vCPUs (AMD EPYC, Intel Xeon).", "r²SCAN+rVV10 force constants in VASP, 4 runs (100 atoms): 348 to 622 s each on 16 vCPUs (AMD EPYC, Intel Xeon).", "r²SCAN+rVV10 elastic constants in VASP, 6 runs (100 atoms): 581 to 1,309 s each on 16 vCPUs (Intel Xeon).", "HSE06 levels in VASP, 4 runs (100 atoms): 147 to 205 s each on 16 vCPUs (AMD EPYC, Intel Xeon).", "r²SCAN optical spectrum in VASP, 4 runs (100 atoms): 354 to 462 s each on 16 vCPUs (AMD EPYC, Intel Xeon)."]}